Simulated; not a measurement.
{"formula": "Y4AsSe3", "space_group": "Cmmm", "property": "electric field gradients and quadrupole couplings", "method": {"name": "r²SCAN", "program": "dft", "known_error": "In our tests on 74 crystals, 83 quadrupole couplings of various elements lay typically 10% from the measured ones, and within 25% four times in five, though small ones can be far off."}, "notes": ["The gradients are for atoms at rest. Vzz is the tensor's principal value of largest size. A coupling is the size of eQVzz/h, for the isotope's tabulated quadrupole moment Q (Stone, IAEA, INDC(NDS)-0833, 2021). A site's number counts its element's sites in the structure's order."], "caution": "Some of these results are doubtful; see the notes after them.", "values": {"sites": {"Y1": {"Vzz_1e21_V_per_m2": 2.44, "asymmetry": 0.19}, "Y2": {"Vzz_1e21_V_per_m2": -2.53, "asymmetry": 0.04}, "As": {"Vzz_1e21_V_per_m2": -0.74, "asymmetry": 0.58, "Vzz_axis": "along c", "isotope": "75As", "quadrupole_coupling_size_MHz": 5.59, "highest_NQR_line_MHz": 2.95}, "Se1": {"Vzz_1e21_V_per_m2": -0.81, "asymmetry": 0.71}, "Se2": {"Vzz_1e21_V_per_m2": -1.06, "asymmetry": 0.56}}}, "structure": {"cell": {"a": 8.196, "b": 11.566, "c": 4.08}, "sites": [["Y", "4g", 0.262, 0, 0], ["Y", "4j", 0, 0.2569, 0.5], ["As", "2c", 0.5, 0, 0.5], ["Se", "2d", 0, 0, 0.5], ["Se", "4e", 0.25, 0.25, 0]], "relaxed_in": "r²SCAN", "starting_structure": "a calculated one from the Alexandria database"}, "ground_state": {"method": "r²SCAN", "program": "dft", "energy_above_hull_meV_per_atom": 0, "magnetic_order": "none"}, "notes_on_the_results": {"notes": ["At As, a coarser mesh of k-points changes the gradient by 5%.", "By Löwdin's projections, As's p orbital along the axis of Vzz holds 1.34 electrons, and the two across it 1.35 each on average. These counts move charge from anions to cations, so they compare only between sites with like neighbours, and to about 0.03 electron. In our tests an imbalance of under 0.2 electron followed the gradient poorly.", "At Y1, Y2, Se1 and Se2, a coarser mesh of k-points may change the gradient by up to a quarter, or by 0.04 × 10²¹ V/m² where it is small.", "The remaining notes are on the crystal's structure and ground state.", "Learned potentials relaxed some other structures of this formula and put them higher, and DFT didn't calculate them, so one may still be lower."]}, "run_times": {"this_property": ["r²SCAN single point with electric field gradients, 2 runs (8 atoms): 14 s (960 k-points) and 22 s (2,000 k-points) on 16 vCPUs (AMD EPYC).", "r²SCAN single point (8 atoms, 432 k-points): 20 s on 4 vCPUs (AMD EPYC).", "Together these used 11 vCPU-minutes."]}}